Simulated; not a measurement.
{"material": "amorphous Al₃₆B₂₉Ba₁₈Y₁₇ oxide", "family": "silicate glasses and oxynitrides", "design": {"base": "Al", "second": "Ba", "second_percent": 18, "third": "B", "third_percent": 29, "fourth": "Y", "fourth_percent": 17, "nitrogen": 0}, "nominal_atomic_percent": {"Al": 14.94, "B": 12.03, "Ba": 7.47, "O": 58.51, "Y": 7.05}, "method": "One cell of this glass, which learned potentials quenched from the melt and DFT then relaxed. One cell's values scatter about the glass's. Springs kept the hot anions from pairing. So fast a quench leaves more disorder than a real glass has, and the composition may really crystallise or unmix. VASP then calculated the cells in r²SCAN+rVV10 at one k-point, without spin. A cell counts as relaxed if no force is over 0.15 eV/Å. A learned potential proposes how the ions follow a strain or a field, and directions in which it slides are pinned. That can leave one cell's modulus a fifth too high. The moduli are Voigt's averages, an upper bound. Neighbours are counted within 1.32 times the cation's usual distance to its three nearest anions, and their means are over the cations. The mean bond length averages each kind of bond's median. The formation energy is from the elements' crystals and molecules, whose runs had their own cutoff and k-meshes, with no correction. The electrons' responses are plain r²SCAN's. The spectrum is of independent electrons on a finer mesh, with the empty bands raised by HSE06's shift. Tauc's line is fitted where α is 30,000 to 200,000 per cm, and no gap is given where it ends well below the cells' lowest transitions. The index is at 633 nm, from ε∞ in a finite field, with that spectrum's dispersion.", "check_against_measurements": {"summary": "Against measurements on dense films and bulk glasses of oxides and oxynitrides, this method's mean error, and its root-mean-square error in a change, were: density 1% low and 5% (45 cases); Young's modulus 18% low and 21% (29 cases); index 1% high and 3% (34 cases); dielectric constant κ 3% low and 37% (76 cases); Tauc gap 13% low and 23% (31 cases, and 1 with no value). Over amorphous materials of all sorts, they were 1% high and 2% for 50 bond lengths, and 1% high and 13% for 53 coordination numbers. No formation energy or thermal conductivity was compared.", "properties": {"density": {"bar": "met", "least_change_taken_as_resolved": "12%"}, "Young's modulus": {"bar": "missed, with an error in a change of 21% (23% among films), against a bar of 11% and 64% for predicting no change", "least_change_taken_as_resolved": "26%"}, "refractive index": {"bar": "missed, with an error in a change of 4.1% among films, against a bar of 3.5% and 19% for predicting no change", "least_change_taken_as_resolved": "7%"}, "dielectric constant κ": {"bar": "missed, with an error in a change of 37% (45% among films), against a bar of 15% and 90% for predicting no change", "least_change_taken_as_resolved": "57%"}, "Tauc gap": {"bar": "missed, with an error in a change of 23%, against a bar of 9% and 39% for predicting no change", "least_change_taken_as_resolved": "26%"}, "mean bond length": {"bar": "missed, with an error in a change of 2.7% among films, against a bar of 2% and 22% for predicting no change", "least_change_taken_as_resolved": "4%"}, "mean coordination number": {"bar": "missed, with an error in a change of 13% (15% among films), against a bar of 10% and 69% for predicting no change", "least_change_taken_as_resolved": "17%"}}}, "atoms_in_the_cell": {"Al": 15, "B": 12, "Ba": 8, "O": 59, "Y": 7}, "density_g_per_cm3": 3.869, "youngs_modulus_gpa": 78.288, "mean_coordination": 5.095, "mean_bond_length_angstrom": 2.165, "formation_energy_ev_per_atom": -3.183, "static_dielectric_constant": 10.279, "refractive_index": 1.707, "tauc_gap_ev": 5.953, "bulk_modulus_gpa": 63.088, "shear_modulus_gpa": 30.27, "electronic_dielectric_constant": 2.858, "hse06_gap_between_levels_at_gamma_ev": 5.016, "failures": [], "structure_from_the_learned_potential": {"cubic_cell_side_angstrom": 11.153, "positions_angstrom": {"Al": [[10.846, 5.368, 9.995], [9.733, 1.834, 2.324], [0.212, 0.158, 5.593], [9.073, 7.889, 2.749], [4.883, 4.375, 11.046], [5.816, 7.348, 2.984], [9.783, 7.796, 0.329], [5.65, 7.531, 0.047], [1.231, 5.408, 7.826], [1.281, 0.019, 8.004], [5.934, 3.223, 8.579], [8.637, 4.986, 6.042], [1.591, 2.658, 5.777], [3.654, 1.399, 7.288], [6.8, 1.669, 11.094]], "B": [[5.102, 10.276, 7.26], [3.852, 4.995, 8.671], [1.071, 1.522, 3.392], [3.968, 5.138, 2.347], [5.967, 1.673, 2.851], [9.726, 2.611, 5.177], [0.123, 5.428, 5.776], [9.568, 11.126, 8.4], [9.198, 9.953, 4.363], [8.597, 7.112, 7.262], [9.072, 3.213, 0.0], [0.576, 9.988, 10.438]], "Ba": [[3.544, 10.009, 3.984], [3.689, 10.367, 10.741], [6.973, 0.987, 5.697], [2.076, 7.09, 0.491], [0.43, 4.707, 2.7], [7.46, 4.456, 2.868], [4.483, 4.883, 5.507], [1.648, 2.655, 10.602]], "O": [[9.227, 7.958, 6.434], [10.2, 6.88, 1.84], [0.727, 0.003, 11.094], [5.909, 2.595, 3.841], [10.044, 9.068, 3.686], [0.517, 6.503, 6.52], [3.499, 4.605, 9.944], [9.332, 2.603, 3.874], [2.825, 5.575, 2.881], [7.836, 9.806, 4.14], [2.127, 9.486, 1.944], [4.971, 10.072, 8.584], [7.015, 7.996, 10.241], [5.58, 0.352, 2.981], [8.894, 3.208, 6.123], [2.978, 5.448, 7.752], [0.949, 0.232, 3.912], [0.383, 1.742, 2.203], [11.125, 8.913, 11.121], [1.627, 0.988, 6.458], [8.704, 8.818, 1.262], [7.583, 7.175, 3.324], [5.719, 2.915, 10.375], [6.312, 9.827, 6.711], [9.175, 0.266, 2.04], [10.849, 2.025, 5.652], [9.082, 5.832, 7.561], [10.751, 0.74, 8.397], [4.239, 11.01, 6.472], [9.364, 4.212, 10.275], [8.449, 2.122, 10.601], [9.657, 10.908, 5.203], [0.687, 9.959, 6.697], [7.539, 3.78, 8.359], [5.15, 7.965, 4.462], [2.663, 0.938, 8.745], [9.406, 3.253, 1.319], [6.592, 11.1, 10.881], [9.552, 6.708, 10.164], [1.013, 4.377, 5.973], [5.337, 1.903, 7.701], [5.747, 8.415, 1.615], [1.172, 9.746, 9.219], [4.093, 7.901, 10.615], [6.683, 1.993, 1.668], [5.191, 5.716, 2.747], [0.666, 4.864, 0.208], [10.129, 5.317, 5.037], [0.213, 4.122, 8.635], [4.039, 4.136, 1.39], [0.769, 6.584, 9.102], [1.745, 2.515, 3.985], [9.497, 9.795, 8.705], [5.176, 4.823, 8.308], [7.362, 7.438, 7.751], [7.152, 5.564, 5.431], [8.403, 0.663, 8.138], [3.229, 2.875, 6.395], [6.025, 5.71, 11.126]], "Y": [[7.239, 10.365, 1.796], [11.056, 8.296, 7.837], [0.176, 10.26, 1.969], [7.033, 8.084, 5.489], [7.149, 9.722, 8.981], [9.416, 2.751, 8.397], [7.581, 5.909, 9.428]]}}, "structure_relaxed_by_dft": {"cubic_cell_side_angstrom": 11.115, "positions_angstrom": {"Al": [[10.813, 5.336, 9.947], [9.703, 1.828, 2.318], [0.225, 0.153, 5.588], [9.043, 7.855, 2.743], [4.869, 4.352, 11.005], [5.782, 7.325, 2.97], [9.73, 7.771, 0.311], [5.647, 7.488, 0.051], [1.24, 5.38, 7.771], [1.295, 0.015, 7.997], [5.924, 3.214, 8.517], [8.586, 4.96, 6.04], [1.586, 2.657, 5.771], [3.637, 1.392, 7.265], [6.763, 1.658, 11.05]], "B": [[5.075, 10.232, 7.238], [3.854, 5.012, 8.631], [1.085, 1.512, 3.385], [3.936, 5.11, 2.335], [5.923, 1.698, 2.847], [9.71, 2.61, 5.165], [0.109, 5.432, 5.741], [9.544, 11.08, 8.393], [9.171, 9.921, 4.355], [8.569, 7.113, 7.238], [9.037, 3.204, 11.107], [0.57, 9.954, 10.408]], "Ba": [[3.51, 9.966, 3.994], [3.691, 10.313, 10.733], [6.972, 0.968, 5.642], [2.061, 7.05, 0.463], [0.405, 4.694, 2.684], [7.443, 4.458, 2.848], [4.457, 4.873, 5.454], [1.68, 2.64, 10.572]], "O": [[9.192, 7.977, 6.42], [10.153, 6.845, 1.818], [0.695, 0.016, 11.058], [5.873, 2.629, 3.835], [10.018, 9.032, 3.675], [0.519, 6.507, 6.48], [3.494, 4.613, 9.903], [9.321, 2.604, 3.861], [2.798, 5.547, 2.885], [7.806, 9.765, 4.135], [2.139, 9.467, 1.904], [4.944, 10.008, 8.561], [7.017, 7.962, 10.223], [5.556, 0.368, 2.995], [8.862, 3.192, 6.106], [2.986, 5.467, 7.706], [0.953, 0.218, 3.905], [0.385, 1.733, 2.197], [11.083, 8.875, 11.086], [1.65, 0.977, 6.449], [8.67, 8.792, 1.265], [7.546, 7.146, 3.303], [5.687, 2.896, 10.311], [6.293, 9.799, 6.686], [9.119, 0.264, 2.07], [10.833, 2.025, 5.647], [9.064, 5.832, 7.531], [10.728, 0.736, 8.384], [4.208, 10.963, 6.45], [9.335, 4.198, 10.226], [8.408, 2.111, 10.558], [9.632, 10.886, 5.185], [0.678, 9.921, 6.694], [7.53, 3.772, 8.304], [5.113, 7.94, 4.445], [2.675, 0.927, 8.74], [9.37, 3.242, 1.313], [6.553, 11.05, 10.849], [9.53, 6.686, 10.104], [1.006, 4.379, 5.944], [5.334, 1.886, 7.644], [5.72, 8.399, 1.607], [1.199, 9.705, 9.206], [4.091, 7.837, 10.57], [6.616, 2.021, 1.647], [5.164, 5.697, 2.719], [0.659, 4.825, 0.203], [10.064, 5.31, 5.019], [0.217, 4.096, 8.582], [4.003, 4.107, 1.374], [0.785, 6.542, 9.068], [1.766, 2.502, 3.979], [9.477, 9.751, 8.721], [5.185, 4.828, 8.28], [7.329, 7.424, 7.733], [7.107, 5.554, 5.43], [8.378, 0.647, 8.108], [3.202, 2.895, 6.429], [6.031, 5.671, 11.108]], "Y": [[7.189, 10.319, 1.805], [11.02, 8.257, 7.842], [0.175, 10.224, 1.963], [6.988, 8.051, 5.483], [7.128, 9.682, 8.949], [9.405, 2.725, 8.357], [7.552, 5.872, 9.382]]}}, "run_times": ["melt and quench on the learned potential PET-MAD-S 1.6 (with VASP's single points, to correct its pressure), 6 runs (99 to 101 atoms): 3,677 to 5,063 s each on 4 vCPUs (Intel Xeon).", "r²SCAN+rVV10 relaxation in VASP, 6 runs (99 to 101 atoms): 252 to 1,903 s each on 16 vCPUs (AMD EPYC, Intel Xeon).", "r²SCAN response to a field in VASP, 4 runs (99 to 101 atoms): 826 to 1,698 s each on 16 vCPUs (AMD EPYC, Intel Xeon).", "r²SCAN+rVV10 force constants in VASP, 4 runs (99 to 101 atoms): 407 to 789 s each on 16 vCPUs (AMD EPYC, Intel Xeon).", "r²SCAN+rVV10 elastic constants in VASP, 5 runs (99 to 101 atoms): 430 to 973 s each on 16 vCPUs (AMD EPYC, Intel Xeon).", "HSE06 levels in VASP, 4 runs (99 to 101 atoms): 151 to 278 s each on 16 vCPUs (AMD EPYC, Intel Xeon).", "r²SCAN optical spectrum in VASP, 4 runs (99 to 101 atoms): 369 to 766 s each on 16 vCPUs (AMD EPYC, Intel Xeon)."]}